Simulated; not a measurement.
{"formula": "BaSrMnTe3", "space_group": "Cmcm", "property": "band gap and magnetic moments under pressure", "method": {"name": "r²SCAN+rVV10, from cells of slightly less and more volume with the shape and atoms relaxed, at 0 K", "program": "dft", "known_error": "In our tests of r²SCAN on nine mostly stiff crystals without moments, the gap's dE/d ln V was on average 1.0 eV from the measured one and its dE/dP 7 meV per GPa, though a soft crystal's error per GPa can be many times that, and those tests say nothing of a magnet's slopes."}, "notes": ["The slopes leave out spin–orbit coupling, which can change them.", "The remaining notes are on the crystal's structure and ground state.", "Without a U, the gap in r²SCAN+rVV10 of a compound with moments on an open d shell can be several times too narrow.", "With spin–orbit coupling a gap in r²SCAN+rVV10 is usually too narrow, so it needn't be nearer the real one than the gap without.", "r²SCAN+rVV10 can choose the wrong magnetic order, or give one to a crystal that really has none."], "caution": "Some of these results are doubtful; see the notes after them.", "values": {"gap_slope_with_pressure_meV_per_GPa": -107, "gap_slope_with_log_volume_eV": 2.86, "least_direct_gap_slope_with_log_volume_eV": 1.19, "log_moment_slope_with_log_volume": 0.05, "hydrostatic_bulk_modulus_GPa": 26.7}, "structure": {"cell": {"a": 4.623, "b": 15.006, "c": 12.303}, "sites": [["Ba", "4c", 0, 0.2497, 0.25], ["Sr", "4a", 0, 0, 0], ["Mn", "4c", 0, 0.5342, 0.25], ["Te", "4c", 0, 0.9283, 0.25], ["Te", "8f", 0, 0.3557, 0.5755]], "relaxed_in": "r²SCAN+rVV10", "starting_structure": "a calculated one from the Open Quantum Materials Database"}, "ground_state": {"method": "r²SCAN+rVV10", "program": "dft", "energy_above_hull_meV_per_atom": 28, "band_gap_eV": 1.65, "band_gap_with_spin_orbit_eV": 1.46, "magnetic_order": "antiferromagnetic"}, "notes_on_the_results": {"notes": ["With 2% less and more volume (steps of 0.02 in ln V), and the shape and atoms relaxed, in the same magnetic order, the pressure changes by +0.56 and −0.51 GPa, which is a bulk modulus of 26.7 GPa. Each 1% of volume changes a by 0.20%, b by 0.35% and c by 0.45%.", "The r²SCAN+rVV10 gap changes by −58 meV when squeezed and by +57 meV when stretched, so dE/d ln V is 2.86 eV and dE/dP is −107.0 meV per GPa.", "The least direct gap changes by −24 meV when squeezed and by +23 meV when stretched, so its dE/d ln V is 1.19 eV and its dE/dP is −44.6 meV per GPa.", "The integral of the spin density's size, which is 0.83 μB per atom, changes by −0.11% when squeezed and by +0.10% when stretched, so d ln m/d ln V is 0.05.", "In this method a strain lowers the structure's energy, so it is mechanically unstable, and these results are for it with its symmetry kept.", "The remaining notes are on the crystal's structure and ground state.", "The ground state's band edges weren't searched for again with spin–orbit coupling, so its gap with that may be too wide."]}, "run_times": {"this_property": ["r²SCAN+rVV10 relaxation in a fixed cell, 7 runs (24 atoms, 48 k-points, spin-polarised): from 46 s (3 steps) to 90 s (4 steps) on 16 vCPUs (AMD EPYC), summing to 8.3 min.", "r²SCAN+rVV10 single point with band energies, 3 runs (24 atoms, 48 k-points, bands at 23 k-points, spin-polarised): 53 to 66 s each on 16 vCPUs (AMD EPYC), summing to 2.9 min.", "Together these used 3.0 vCPU-hours."]}}